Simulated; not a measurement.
{"formula": "ScMgZr6", "space_group": "Amm2", "property": "relaxed structure and formation energy", "method": {"name": "r²SCAN", "program": "dft", "known_error": "On alloys and other crystals with few anions or none in our tests, it missed measured formation enthalpies by 0.05 eV per atom and volumes by 1.5% on average. Its competing phases and elements may have used any of our builds. Put on one zero, their energies agreed within 0.13 meV per atom in nine of ten, but about one magnetic run in fifty ended in another state."}, "notes": ["A learned potential took the relaxation's first steps, and DFT finished it. No distortion of lower symmetry was looked for, except any that an order of spins or orbitals brings, so the crystal may be unstable against one.", "The hull is built from a list of measured and predicted phases of these elements, in the same method. Most of those were relaxed by a learned potential and then loosely by DFT, which in a few left the potential's cell as it was.", "In our tests the cohesive energies of 22 transition metals missed by 0.4 eV per atom on average, and a compound carries its elements' errors in proportion.", "The states at the Fermi level are averaged over about 0.1 eV.", "A label such as Zr1 counts that element's sites, in the structure's order.", "The formation energy is relative to hcp Sc (ferromagnetic in r²SCAN, unlike the real metal; the moments lower that metal by about 40 meV per Sc atom), hcp Mg and ω-Zr (lower in r²SCAN than its usual form).", "Our list of phases has no other structure of this formula, so none was compared."], "structure": {"cell": {"a": 5.097, "b": 6.517, "c": 11.235}, "sites": [["Sc", "2a", 0, 0, 0], ["Mg", "2b", 0.5, 0, 0.1661], ["Zr", "2a", 0, 0, 0.4994], ["Zr", "2b", 0.5, 0, 0.6627], ["Zr", "4d", 0, 0.2471, 0.7485], ["Zr", "4e", 0.5, 0.2419, 0.4173]], "relaxed_in": "r²SCAN", "before_relaxation": {"source": "a calculated one from the Alexandria database", "space_group": "Amm2", "cell": {"a": 5.124, "b": 6.475, "c": 11.201}, "sites": [["Sc", "2a", 0, 0, 0], ["Mg", "2b", 0.5, 0, 0.1647], ["Zr", "2a", 0, 0, 0.4996], ["Zr", "2b", 0.5, 0, 0.6623], ["Zr", "4d", 0, 0.2467, 0.7491], ["Zr", "4e", 0.5, 0.2425, 0.4159]]}}, "values": {"formation_energy_eV_per_atom": 0.045, "energy_above_hull_meV_per_atom": 72, "cohesive_energy_eV_per_atom": 4.94, "band_gap_eV": 0.0, "states_at_fermi_level_per_eV_per_atom": 0.91, "unenhanced_sommerfeld_coefficient_mJ_per_K2_per_mol_of_atoms": 2.15, "density_g_per_cm3": 5.49, "volume_Å3_per_atom": 23.33, "magnetic_order": "none", "dimensions_of_bonding": 3, "is_polar": true, "nearest_neighbours_Å": {"Zr–Zr": 3.14, "Sc–Mg": 3.16}, "neighbours": {"Sc": "2 Mg at 3.16 Å and 10 Zr at 3.19 to 3.26 Å [anticuboctahedron]", "Mg": "2 Sc at 3.16 Å and 10 Zr (4 at 3.17, 2 at 3.23 and 4 at 3.26 Å) [anticuboctahedron]", "Zr1": "10 Zr (6 at 3.14, 2 at 3.23 and 2 at 3.27 Å) and 2 Sc at 3.26 Å [anticuboctahedron]", "Zr2": "10 Zr at 3.14 to 3.32 Å and 2 Mg at 3.26 Å [anticuboctahedron]", "Zr3": "8 Zr at 3.17 to 3.30 Å, 2 Mg at 3.17 Å and 2 Sc at 3.24 and 3.25 Å [anticuboctahedron]", "Zr4": "8 Zr at 3.14 to 3.36 Å, 2 Sc at 3.19 Å and 2 Mg at 3.23 and 3.26 Å [anticuboctahedron]"}, "lowest_mixture_of_other_formulas": [{"formula": "ScZr8", "space_group": "P6/mmm", "share_of_atoms": 0.75, "formation_energy_eV_per_atom": -0.02, "structure_is_by_analogy": true}, {"formula": "ScMg2Zr", "space_group": "P4mm", "share_of_atoms": 0.167, "formation_energy_eV_per_atom": -0.057, "structure_is_from": "Alexandria"}, {"formula": "MgZr", "space_group": "P4/nmm", "share_of_atoms": 0.083, "formation_energy_eV_per_atom": -0.023, "structure_is_from": "OQMD"}], "energy_above_that_mixture_meV_per_atom": 72}, "notes_on_the_results": {"notes": ["No lower state came from starting with parallel or opposed spins."]}, "run_times": {"relaxation_and_ground_state": ["The learned potential PET-MAD, first guess at the structure, which DFT may not use (8 atoms): 13 s on 4 vCPUs (AMD EPYC).", "r²SCAN single point, 17 runs (8 atoms): from 13 s (192 k-points, light settings) to 45 s (192 k-points, spin-polarised, light settings) on 4 vCPUs (AMD EPYC), summing to 8.8 min.", "r²SCAN single point, 4 runs (16 atoms, 96 k-points, spin-polarised, light settings): 15 to 26 s each on 16 vCPUs (AMD EPYC), summing to 80 s.", "r²SCAN relaxation (8 atoms, 192 k-points, 6 steps): 11 s on 16 vCPUs (AMD EPYC).", "r²SCAN single point with band energies (8 atoms, 252 k-points, bands at 202 k-points): 13 s on 16 vCPUs (AMD EPYC).", "Together these used 64 vCPU-minutes."]}}